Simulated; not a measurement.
{"fragment": "Cl", "formula": "Cl", "face": "θ-CuAl₂(001)", "about": "Part of a network of reactions for the thermal atomic layer deposition of CuAl2 on itself. The slab was cut from the crystal at rev-vdW-DF2's lattice (a = 6.044, c = 4.870 Å), and is 7.1 Å thick, with its lowest 55% of atoms held and Al outermost. In rev-vdW-DF2 it had the lowest surface energy of 29 endings of 9 low-index faces that aren't polar, each in its smallest cell, at chemical potentials midway between those of the film's equilibria with its two neighbouring solids. In rev-vdW-DF2's tests of this slab with Cl, CO and an adatom, a finer k-mesh than the energies' moved an energy of adsorption by up to 0.07 eV (5.8%), a wider cell (where the site was the same) by 0.02 eV (1.8%), and more held layers by 0.10 eV (8.0%), where the percentages are of those energies' mean size. The film is taken to be this form of the crystal, though it may grow in another, or be amorphous.", "method": "Plane-wave PAW DFT. rev-vdW-DF2 made the structures and vibrations, from starts that learned potentials proposed, and r²SCAN+rVV10, optB88-vdW and RPBE are single points on those structures. optB88-vdW is close kin to rev-vdW-DF2, so their agreement shows little, and RPBE has no dispersion, so it binds large fragments too weakly. A star marks what is adsorbed. Each fragment is alone in its cell on a clean face, where a film that grows is crowded and rough. Energies are electronic, with no zero-point energy unless they say so. The slab is Al64Cu24, with its lowest 48 atoms held, in a cell of 1.46 nm² by 22.5 Å, with a dipole correction. Its k-mesh is 3×3 for structures and 3×3 for energies, which are extrapolated from a Gaussian smearing of 0.2 eV. Each energy had a search for lower electronic states. rev-vdW-DF2's also tested for a magnet, and the other methods have spin only where it found one. Free molecules and solids were relaxed in rev-vdW-DF2 too, in cells and meshes of their own, and each method has one cutoff for them and the slab. Atoms count as bonded within 1.22 times the sum of their covalent radii plus 0.1 Å, and hollows of different stacking aren't told apart. Wavenumbers are with the slab held still, so by the reduced mass the stretch of a bond to one of its atoms is too low, by up to about half where that atom is much the lighter.", "search": "The learned potential PET-MAD relaxed 32 starts, which were made by docking it at random sites. Another learned potential relaxed 48 more starts. DFT relaxed 3 of the proposed structures.", "known_errors": ["Against 9 binding energies of H, O and small molecules on Ru, Rh and Ir, derived from measurements, the mean absolute error was 0.33 eV (29% of the mean size) in rev-vdW-DF2, 0.49 (43%) in r²SCAN+rVV10, 0.33 (29%) in optB88-vdW and 0.29 (25%) in RPBE. In rev-vdW-DF2, all of them were too strong. RPBE's error is mostly that of NH₃ and two alkanes, which it binds too weakly or not at all. In rev-vdW-DF2, 7 differences between them of over 0.2 eV (0.61 on average) were 25% off, and 100% had the right sign. So rev-vdW-DF2 missed our pass mark (0.2 eV and 25%, with differences under 50% off and 85% right in sign). Trends between faces are barely tested. No measured case had a halogen, a precursor or a large ligand, or was on Mo or a compound.", "A random 75 early fragments were searched again, about three times as hard and from another seed. In rev-vdW-DF2 that found a state over 0.1 eV lower (3% of a mean formation energy) in 6 of them, by at most 0.8 eV. The larger ones among them had had about 50 to 65 starts on PET-MAD, where later ones have 112."], "adsorption_energy_eV": {"reaction": "Cl(g) → Cl*", "unpaired_electrons_in_the_gas": 1, "rev-vdW-DF2": -3.9, "r²SCAN+rVV10": -3.91, "optB88-vdW": -3.94, "RPBE": -3.58, "range": "0.36 eV, 9% of their mean size (0.04 eV without RPBE)", "signs": "agree"}, "formation_energy_eV": {"reaction": "HCl(g) → Cl* + 0.5 H2(g)", "rev-vdW-DF2": -1.62, "r²SCAN+rVV10": -1.64, "optB88-vdW": -1.73, "RPBE": -1.38, "range": "0.35 eV, 22% of their mean size (0.11 eV without RPBE)", "signs": "agree"}, "desorption": {"about": "Whole, by detailed balance with an ideal gas, assuming that every collision sticks with no barrier, on 15 sites a nm². It may react sooner. The adsorbate's atoms vibrate harmonically on a rigid slab, with imaginary modes and those under 50 cm⁻¹ raised to that, which understates the entropy of what is loosely bound.", "°C": [200, 300, 400], "rev-vdW-DF2_zero_point_change_on_adsorbing_eV": 0.02, "free_energy_of_adsorption_at_10_Pa_eV": {"rev-vdW-DF2": [-2.95, -2.75, -2.56], "r²SCAN+rVV10": [-2.96, -2.76, -2.57], "optB88-vdW": [-2.99, -2.79, -2.6], "RPBE": [-2.63, -2.43, -2.24]}, "log10_rate_constant_per_s": {"rev-vdW-DF2": [-27.3, -20.1, -15.1], "r²SCAN+rVV10": [-27.4, -20.2, -15.2], "optB88-vdW": [-27.7, -20.4, -15.4], "RPBE": [-23.9, -17.3, -12.7], "range": [3.8, 3.1, 2.7], "range_without_RPBE": [0.4, 0.3, 0.3]}}, "in_rev-vdW-DF2": {"bonded": "Cl to 1 Al", "bonds_to_the_slab_Å": {"Cl1–Al(s)": [2.19]}, "bader_charge_e": -0.84, "work_function_eV": {"clean": 4.06, "with_it": 4.45}, "largest_move_of_a_slab_atom_Å": 0.41, "wavenumbers_cm-1": "51 60 281", "poses_and_their_eV_above_it_on_the_structures_mesh": [["Cl to 1 Al", 0.0], ["Cl to 2 Al", 0.09]], "structure_Å": "Cl1 0.00 0.00 2.50; Al(s) 0.32 -0.33 0.36"}, "run_times": ["a search for a fragment's poses with the learned potential PET-MAD (89 atoms): 58 s on 16 vCPUs (AMD EPYC).", "relaxations with a learned potential, and not DFT (89 atoms): 3 s on one shared H100.", "rev-vdW-DF2 relaxation of a slab, 4 runs (88 to 89 atoms): 45 to 119 s each on 16 vCPUs (AMD EPYC).", "rev-vdW-DF2 single point on a slab, with a search for lower electronic states, 4 runs (88 to 89 atoms): 23 to 259 s each on 16 vCPUs (AMD EPYC).", "r²SCAN+rVV10 single point on a slab, with a search for lower electronic states, 2 runs (88 to 89 atoms): 96 to 150 s each on 16 vCPUs (AMD EPYC).", "optB88-vdW single point on a slab, with a search for lower electronic states, 2 runs (88 to 89 atoms): 29 to 33 s each on 16 vCPUs (AMD EPYC).", "RPBE single point on a slab, with a search for lower electronic states, 2 runs (88 to 89 atoms): 28 to 42 s each on 16 vCPUs (AMD EPYC).", "rev-vdW-DF2 force constants of an adsorbate by finite differences in the DFT code (89 atoms): 184 s on 16 vCPUs (AMD EPYC)."]}